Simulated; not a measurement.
{"step": "C2H5* → CH3* + CH2*", "face": "Ti₅Si₃(0001)", "about": "Part of a network of reactions for the thermal atomic layer deposition of Ti5Si3 on itself. The slab was cut from the crystal at rev-vdW-DF2's lattice (a = 7.444, c = 5.105 Å), and is 7.7 Å thick, with its lowest 53% of atoms held and Si and Ti outermost. In rev-vdW-DF2 it had the lowest surface energy of 13 endings of 3 low-index faces that aren't polar, each in its smallest cell, at chemical potentials midway between those of the film's equilibria with its two neighbouring solids. It's a magnet in rev-vdW-DF2, with up to 0.3 μB on an atom, and the learned potentials that proposed its structures take no spin. In rev-vdW-DF2's tests of this slab with Cl, CO and an adatom, a finer k-mesh than the energies' moved an energy of adsorption by up to 0.005 eV (0.2%), and more held layers by 0.08 eV (3.8%), where the percentages are of those energies' mean size. The moments lie in the slab's held underside, and the calculated crystal has none. They vary by a few μB a cell with the method and the k-mesh, at little cost in energy. r²SCAN+rVV10 would make the clean slab a stronger magnet, and 10 meV an atom lower than without spin, but that state isn't used.", "method": "Plane-wave PAW DFT in our DFT code. rev-vdW-DF2 made the structures and vibrations, from starts that learned potentials proposed, and r²SCAN+rVV10, optB88-vdW and RPBE are single points on those structures. optB88-vdW is close kin to rev-vdW-DF2, so their agreement shows little, and RPBE has no dispersion, so it binds large fragments too weakly. A star marks what is adsorbed. Each fragment is alone in its cell on a clean face, where a film that grows is crowded and rough. Energies are electronic, with no zero-point energy unless they say so. The slab is Ti54Si36, with its lowest 48 atoms held, in a cell of 1.44 nm² by 25 Å, with a dipole correction. Its k-mesh is 2×2 shifted for structures and 3×3 shifted for energies, which are extrapolated from a Gaussian smearing of 0.2 eV. Each energy had a search for lower electronic states. rev-vdW-DF2's also tested for a magnet, and the other methods have spin only where it found one. Wavenumbers are with the slab held still, so by the reduced mass the stretch of a bond to one of its atoms is too low, by up to about half where that atom is much the lighter. Reactants and products are each at their lowest found, and apart, from runs that aren't among those timed here. Atoms count as bonded within 1.22 times the sum of their covalent radii plus 0.1 Å, and hollows of different stacking aren't told apart.", "search": "The learned potential PET-MAD began 18 scans and 40 guesses with the bonds half made, and refined the lowest, which it also tried at 24 other places. Another learned potential climbed from 32 copies of the lowest tops. DFT tried 1 of the lowest paths, and a lower one may exist. Moves between sites and conformers are taken to be faster than the step. One calculator jumped between all these structures, which is the likely cause of any warning on its trajectory's energy.", "known_errors": ["Against 15 barriers of small molecules on Ru, Rh, Ir and NiAl, derived from measurements (three are those of functionals that match molecular beams, one of them RPBE), the mean absolute error was 0.41 eV (46% of the mean size) in rev-vdW-DF2, 0.50 (55%) in r²SCAN+rVV10, 0.35 (39%) in optB88-vdW and 0.16 (18%) in RPBE. On average rev-vdW-DF2 put the 7 from the gas 0.56 eV (77%) too low, the 5 splittings on the surface 0.29 eV (31%) too low and the 3 recombinations 0.28 eV (22%) too high. In rev-vdW-DF2, 29 differences between them of over 0.2 eV (0.87 on average) were 58% off, and 86% had the right sign. So rev-vdW-DF2 missed our pass mark (0.2 eV and 25%, with differences under 50% off and 85% right in sign). RPBE met it. Trends between faces are barely tested. No measured case had a halogen, a precursor or a large ligand, or was on Mo or a silicide.", "A random 162 steps were searched again on PET-MAD alone, about three times as hard and from another seed. In rev-vdW-DF2 its top was over 0.1 eV lower (about 14% of a typical barrier) in 24, and that much higher in 11. Only 10 of the lower ones were converged saddles that lead to the products, and those were at most 0.5 eV lower.", "As a test of the program alone, VASP made r²SCAN+rVV10 single points on the same structures for 1099 steps of smaller fragments without spin. Its barriers differed from our DFT code's by a mean 0.004 eV (0.6% of their mean size), and by at most 0.03."], "outcome": "The top is a saddle that was converged on DFT's forces, with a negative curvature along its mode. DFT relaxations from its two sides gave the structures before and after it. Those could stop at 0.05 eV/Å, so either may be a shelf and no true minimum.", "top_above_the_reactants_eV": {"rev-vdW-DF2": 1.21, "r²SCAN+rVV10": 1.26, "optB88-vdW": 1.18, "RPBE": 1.22, "range": "0.08 eV, 7% of their mean size (0.08 eV without RPBE)"}, "reaction_energy_eV": {"rev-vdW-DF2": -0.59, "r²SCAN+rVV10": -0.64, "optB88-vdW": -0.53, "RPBE": -0.32, "range": "0.32 eV, 62% of their mean size (0.11 eV without RPBE)", "signs": "agree"}, "rates": {"about": "By transition-state theory, at kT/h over the highest in free energy of the top and the two sides, with no tunnelling, diffusion or count of equivalent paths. Where two fragments meet, a constant is per site, and is to be multiplied by both coverages. The adsorbate's atoms vibrate harmonically on a rigid slab, with imaginary modes and those under 50 cm⁻¹ raised to that, which understates the entropy of what is loosely bound.", "°C": [200, 300, 400], "forward": {"rev-vdW-DF2_zero_point_change_to_the_top_eV": -0.15, "rev-vdW-DF2_prefactor_over_the_top_at_300_°C_per_s": "2.4e+13", "log10_rate_constant_per_s": {"rev-vdW-DF2": [2.0, 4.1, 5.6], "r²SCAN+rVV10": [1.4, 3.6, 5.2], "optB88-vdW": [2.3, 4.3, 5.8], "RPBE": [1.8, 4.0, 5.5], "range": [0.9, 0.7, 0.6], "range_without_RPBE": [0.9, 0.7, 0.6]}}, "backward": {"rev-vdW-DF2_zero_point_change_to_the_top_eV": 0.02, "rev-vdW-DF2_prefactor_over_the_top_at_300_°C_per_s": "2.0e+13", "log10_rate_constant_per_s": {"rev-vdW-DF2": [-6.0, -2.6, -0.2], "r²SCAN+rVV10": [-7.2, -3.6, -1.0], "optB88-vdW": [-5.2, -1.9, 0.4], "RPBE": [-3.4, -0.4, 1.7], "range": [3.8, 3.2, 2.7], "range_without_RPBE": [2.0, 1.7, 1.4]}}}, "in_rev-vdW-DF2": {"apart": {"C2H5*": "C to 3 Ti; H to 1 Ti (×3); C to 1 Ti", "CH2*": "C to 3 Ti; H to 1 Ti (×2)", "CH3*": "C to 3 Ti"}, "along_the_path": {"before": {"eV_against_the_top_on_the_structures_mesh": -1.21, "parting_C1–C4_Å": 1.54, "bonded": "C to 3 Ti; H to 1 Ti (×3); C to 1 Ti"}, "top": {"eV_against_the_top_on_the_structures_mesh": 0.0, "parting_C1–C4_Å": 2.25, "bonded": "C to 3 Ti; C to 1 Ti"}, "after": {"eV_against_the_top_on_the_structures_mesh": -0.38, "parting_C1–C4_Å": 3.38, "bonded": "C to 1 Si and 2 Ti; C to 1 Ti"}}, "at_the_top": {"bonds_to_the_slab_Å": {"C1–Ti(s)": [2.15, 2.15, 2.36], "C4–Ti(s)": [2.19]}, "own_bonds_Å": {"C1–H2": 1.12, "C1–H3": 1.12, "C4–H5": 1.13, "C4–H6": 1.09, "C4–H7": 1.09}, "bader_charge_e": -1.01, "bader_charges_e": {"C1": -0.73, "H2": 0.01, "H3": 0.01, "C4": -0.32, "H5": -0.01, "H6": 0.02, "H7": 0.02}, "work_function_eV": {"clean": 4.54, "with_it": 4.33}, "d_band_centre_of_the_bonded_atoms_when_clean_eV": 0.95, "moment_of_the_cell_μB": {"clean": 2.07, "with_it": 3.12}, "largest_move_of_a_slab_atom_Å": 0.31, "wavenumbers_cm-1": "372i 79 138 230 333 358 376 602 621 630 750 864 1136 1320 1335 1388 2687 2753 2814 3012 3078", "structure_Å": "C1 0.00 0.00 1.18; H2 0.88 0.30 1.81; H3 -0.88 0.29 1.81; C4 0.00 -1.96 2.29; H5 0.02 -3.06 2.04; H6 0.90 -1.74 2.88; H7 -0.91 -1.76 2.86; Ti(s) 0.00 -2.09 0.10; Ti(s) -1.52 0.58 -0.23; Ti(s) 1.52 0.58 -0.23"}}, "doubts": ["Some of these results are doubtful; see the notes after them."], "notes_on_the_results": {"doubts": ["C2H5* has no spin in r²SCAN+rVV10, which would make the slab a stronger magnet. Its energy includes rev-vdW-DF2's change with spin less the clean slab's, of -0.03 eV.", "C2H5* had the program's warning on its electronic state: changed order, unconfirmed state.", "CH2* has no spin in r²SCAN+rVV10, which would make the slab a stronger magnet. Its energy includes rev-vdW-DF2's change with spin less the clean slab's, of -0.01 eV.", "CH2* had the program's warning on its electronic state: unconfirmed state.", "CH3* has no spin in r²SCAN+rVV10, which would make the slab a stronger magnet. Its energy includes rev-vdW-DF2's change with spin less the clean slab's, of -0.03 eV.", "CH3* had the program's warning on its electronic state: unconfirmed state.", "The top has no spin in r²SCAN+rVV10, which would make the slab a stronger magnet. Its energy includes rev-vdW-DF2's change with spin less the clean slab's, of -0.02 eV.", "The top had the program's warning on its electronic state: changed order, unconfirmed state."]}, "run_times": ["a search for a fragment's poses with the learned potential PET-MAD (97 atoms): 242 s on 16 vCPUs (Intel Xeon).", "a search for a step's saddles with the learned potential PET-MAD (97 atoms): 795 s on 16 vCPUs (AMD EPYC).", "rev-vdW-DF2 search for a saddle and its ends in our DFT code, with the learned potential PET-MAD choosing the steps (97 atoms): 1,642 s on 16 vCPUs (AMD EPYC).", "rev-vdW-DF2 relaxation of a slab in our DFT code (90 atoms): 360 s on 16 vCPUs (AMD EPYC).", "rev-vdW-DF2 single point on a slab in our DFT code, with a search for lower electronic states, 5 runs (90 to 97 atoms): 38 to 9,352 s each on 16 vCPUs (AMD EPYC, Intel Xeon).", "r²SCAN+rVV10 single point on a slab in our DFT code, with a search for lower electronic states, 2 runs (90 to 97 atoms): 255 to 334 s each on 16 vCPUs (AMD EPYC, Intel Xeon).", "optB88-vdW single point on a slab in our DFT code, with a search for lower electronic states, 2 runs (90 to 97 atoms): 889 to 895 s each on 16 vCPUs (AMD EPYC, Intel Xeon).", "RPBE single point on a slab in our DFT code, with a search for lower electronic states, 2 runs (90 to 97 atoms): 1,175 to 1,634 s each on 16 vCPUs (AMD EPYC, Intel Xeon).", "searches for saddles and their ends with a learned potential, and not DFT (97 atoms): 33 s on one shared H100.", "rev-vdW-DF2 force constants of an adsorbate by finite differences in our DFT code, 2 runs (97 atoms): 1,326 to 3,594 s each on 16 vCPUs (AMD EPYC, Intel Xeon)."]}